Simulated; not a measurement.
{"property": "hyperfine couplings of a paramagnetic defect, as ESR and ENDOR would see them", "host": "β-Si₃N₄", "formula": "Si3N4", "defect": "Ge on a site of N", "symbol": "Ge_N", "charge": 0, "spin_S": "1/2", "lies_on": "site 1 of N's 2 kinds (3 Si at a mean 1.73 Å in the crystal)", "method": "Every coupling is calculated by DFT, and not measured, in the plane-wave PAW program VASP 6.6.1 (a patched build), with the tensors as in Szász, Hornos, Marsman and Gali (Phys. Rev. B 88, 075202). Each is under its method's name: the screened hybrid HSE06; DD-PBE0, an unscreened hybrid with a share of 1/ε∞ = 0.248 of exact exchange (with ε∞ from r²SCAN in our DFT code); the meta-GGA r²SCAN; or the GGA PBEsol. With less exact exchange a trapped carrier tends to spread further. The cell has 168 sites, on r²SCAN's lattice from our DFT code, with the Γ point alone, a cutoff of 400 eV and the PAW files Ge_d_GW, N and Si_GW. The starting structure and the spin came from an earlier search over sites, shapes and spins, in r²SCAN and HSE06 in our DFT code. HSE06 relaxed it at that spin, aiming at forces under 0.05 eV/Å. Each method was then made self-consistent at that one structure and spin, from HSE06's orbitals. The contact term includes VASP's perturbative term for the core's polarisation at N, which VASP finds with a GGA's potential in every method. It leaves out the frozen core's polarisation at Ge and Si. The calculation is scalar-relativistic, with no spin–orbit coupling, and so has no g shift and no orbital term. It has no vibrations either. Nuclear spins, moments and abundances are from EasySpin's table, after Stone (IAEA INDC(NDS)-0658 and 0650).", "lab_check": "For nuclei other than transition-metal guests' own, the method passed its check against 73 measured couplings of 45 centres: HSE06's median error in a coupling's size was 7%, with 65 within 30%. DD-PBE0's was 7%, r²SCAN's 10% and PBEsol's 19%. HSE06's median error in 16 measured quadrupole couplings' sizes was 8%, and 58 of 71 centres had the point group of their source's model. Signs weren't checked, and many of the measured values were read from abstracts or from others' tables. Another 8 measured centres have no finished calculation.", "known_error": "In tests in HSE06 on a few centres, the largest coupling of the atom with the most spin changed by up to 7% in a cell twice as large (5 centres, in SiC, AlN, Si₃N₄ and HfO₂), by up to 3% with a higher cutoff and finer grids (9 centres), and by under 1% when relaxed further (10). In the first two of those tests, weaker couplings changed by up to 11% and 6%. All of those were at the Γ point. For five more centres in smaller cells of InGaZnO₄, In₂O₃ and ZnO, three of them at a mean-value point, the higher cutoff and finer grids changed none by over 4%. In narrower gaps the spin reaches further, and the errors are larger: for Se⁺ in Si, in PBEsol, 512 sites on a mesh changed the nearest Si's coupling by about 20%, and a weaker one by over a factor of two. Each PAW file was tested on a few small radicals or free ions, against all-electron X2C in PySCF in the same functional, with the coupling's operator by our own code. Each isotope below has VASP's error in a for the worst test with s-like spin, and for the worst with pure p or d spin, whose a comes from polarisation alone, where there was such a test. Those errors are percentages of the all-electron HSE06 value, and a positive one lies on the side away from zero. With p or d spin, much of r²SCAN's and PBEsol's difference from HSE06 in a is this error in the core's treatment, so b and the atoms' spins compare the functionals more fairly. The field gradients weren't tested in that way. Quadrupole couplings of B, Zn, Ga, Ge and In may be somewhat off. Searching 47 defects again, with three times the random moves, found a state that was over 0.1 eV lower at 5 of their 154 stable charges (3%), all in oxides.", "definitions": "Couplings are for H = S·A·I, with the state's whole spin S, and include the sign of the isotope's magnetic moment. The isotropic part a is the contact term. The axial part b is half of the dipolar principal value of largest size, so an axial tensor has a + 2b along its axis and a − b across it. At g = 2, 28.0 MHz splits a line by 1 mT. Vzz is the electric field gradient's principal value of largest size, and η is |Vxx − Vyy|/|Vzz|. In the methods other than HSE06, b and Vzz are from the principal values whose axes lie nearest to HSE06's. An atom's spin is the net spin, in electrons, of all the space that is nearer to it than to any other atom, so a vacancy's is shared among its neighbours. The parts by angular momentum are those within its PAW sphere, which misses much of a diffuse orbital and can take in some of a neighbour's. Places are in Å from the defect's middle. They and the axes are in the Cartesian frame of the primitive cell below. A small v is a vacancy.", "notes": ["In the search this charge was never the lowest, at any Fermi level in the gap, so it would be seen only out of equilibrium, as after light or irradiation."], "structure_in_HSE06": {"in_words": "One Ge lies on a 3-fold site of N, with 3 Si at 2.14 Å.", "atoms_as_element_x_y_z_spin": ["Ge 0.00 0.00 0.00 0.54", "Si 0.21 2.13 0.00 0.03", "Si 1.74 -1.25 0.00 0.03", "Si -1.95 -0.89 0.00 0.03"]}, "spin_on_all_atoms_by_element": {"HSE06": {"Ge": 0.54, "N": 0.34, "Si": 0.12}, "DD-PBE0": {"Ge": 0.54, "N": 0.34, "Si": 0.12}, "r²SCAN": {"Ge": 0.54, "N": 0.35, "Si": 0.11}, "PBEsol": {"Ge": 0.49, "N": 0.37, "Si": 0.15}}, "isotopes": {"⁷³Ge": {"I": "9/2", "γ/2π_MHz/T": -1.49, "Q_barn": -0.19, "natural_abundance_percent": 7.73, "tests_on_radicals": {"with s-like spin": {"all_electron_a_in_HSE06_MHz": -209, "VASP's_error_percent": {"HSE06": -3, "r²SCAN": -4, "PBEsol": 0}}, "with pure p spin": {"all_electron_a_in_HSE06_MHz": -60.2, "VASP's_error_percent": {"HSE06": -12, "r²SCAN": -18, "PBEsol": 1}}, "VASP's_error_in_b_in_HSE06_percent": -1}}, "²⁹Si": {"I": "1/2", "γ/2π_MHz/T": -8.465, "natural_abundance_percent": 4.6832, "tests_on_radicals": {"with s-like spin": {"all_electron_a_in_HSE06_MHz": -416, "VASP's_error_percent": {"HSE06": 1, "r²SCAN": -5, "PBEsol": 2}}, "with pure p spin": {"all_electron_a_in_HSE06_MHz": -145, "VASP's_error_percent": {"HSE06": 3, "r²SCAN": -15, "PBEsol": 8}}, "VASP's_error_in_b_in_HSE06_percent": -1}}, "¹⁴N": {"I": "1", "γ/2π_MHz/T": 3.078, "Q_barn": 0.02044, "natural_abundance_percent": 99.632, "tests_on_radicals": {"with s-like spin": {"all_electron_a_in_HSE06_MHz": 127, "VASP's_error_percent": {"HSE06": 2, "r²SCAN": 13, "PBEsol": 5}}, "with pure p spin": {"all_electron_a_in_HSE06_MHz": 26.2, "VASP's_error_percent": {"HSE06": 6, "r²SCAN": 67, "PBEsol": 22}}, "VASP's_error_in_b_in_HSE06_percent": 3}}}, "about_the_shells": "No symmetry was imposed on the runs. The approximate point group has those of the crystal's operations that keep the nearby atoms within 0.07 Å (0.2 Å in a flexible network, if its bonds match), and the main spins and their couplings within 15%, in HSE06 or on a mesh if one was run. Spins and tensors are averaged over it, since the supercell and its k-point often have less symmetry than the defect. Where they split like nuclei by more than that, the group found is too low. A shell is the nuclei of one element that lie about as far from the defect's middle and whose principal values match within about 5% of the largest, by symmetry or by chance. Its values are their mean, and its place, neighbours and axis are those of one of them. Only the defect's own atoms, those with the most spin and the most strongly coupled are given, and none that lies nearly as close to the defect's image in the next cell. The values are for one frozen structure, whose spin can be gathered on fewer atoms than ESR finds. A real centre that hops or tunnels between like distortions shows their average, and one on another of the host's sites may differ.", "approximate_point_group": "C3h", "shells": [{"nucleus": "⁷³Ge", "count": 1, "role": "the defect's own and the one with the most spin in HSE06", "place_Å": "0.00 0.00 0.00", "neighbours": "3 Si at 2.14 Å", "spin_on_each_atom": {"HSE06": 0.539, "DD-PBE0": 0.538, "r²SCAN": 0.542, "PBEsol": 0.487}, "spin_in_its_sphere_in_HSE06": {"s": 0.014, "p": 0.332, "d": -0.004}, "isotropic_a_MHz": {"PBEsol": -11.4}, "axial_b_MHz": {"HSE06": -35.1, "DD-PBE0": -35.2, "r²SCAN": -36.0, "PBEsol": -32.8}, "principal_values_in_HSE06_MHz": [-87.1, 18.1, 18.1], "axis_of_b_in_HSE06": "0.00 0.00 1.00", "quadrupole_coupling_eQVzz/h_MHz": {"HSE06": -109, "DD-PBE0": -109, "r²SCAN": -105, "PBEsol": -109}, "η_in_HSE06": 0.0}, {"nucleus": "²⁹Si", "count": 3, "place_Å": "0.21 2.13 0.00", "from_the_nearest_atom_with_the_most_spin_Å": 2.14, "neighbours": "3 N at 1.71 to 1.73 Å and 1 Ge at 2.14 Å", "spin_on_each_atom": {"HSE06": 0.03, "DD-PBE0": 0.03, "r²SCAN": 0.027, "PBEsol": 0.034}, "spin_in_its_sphere_in_HSE06": {"s": -0.003, "p": -0.004, "d": 0.009}, "isotropic_a_MHz": {"HSE06": 32.5, "DD-PBE0": 32.1, "r²SCAN": 33.7, "PBEsol": 22.2}, "axial_b_MHz": {"HSE06": 1.82, "DD-PBE0": 1.79, "r²SCAN": 1.95, "PBEsol": 1.33}, "principal_values_in_HSE06_MHz": [36.1, 32.2, 29.1]}, {"nucleus": "¹⁴N", "count": 2, "place_Å": "0.00 0.00 -2.84", "from_the_nearest_atom_with_the_most_spin_Å": 2.84, "neighbours": "3 Si at 1.76 Å", "spin_on_each_atom": {"HSE06": 0.099, "DD-PBE0": 0.099, "r²SCAN": 0.102, "PBEsol": 0.102}, "spin_in_its_sphere_in_HSE06": {"s": 0.008, "p": 0.058}, "isotropic_a_MHz": {"HSE06": 22.4, "DD-PBE0": 22.3, "r²SCAN": 24.6, "PBEsol": 20.5}, "core's_part_of_a_in_HSE06_MHz": -4.34, "axial_b_MHz": {"HSE06": 4.63, "DD-PBE0": 4.63, "r²SCAN": 4.91, "PBEsol": 4.65}, "principal_values_in_HSE06_MHz": [31.6, 17.7, 17.7], "axis_of_b_in_HSE06": "0.00 0.00 1.00", "quadrupole_coupling_eQVzz/h_MHz": {"HSE06": -2.29, "DD-PBE0": -2.3, "r²SCAN": -2.27, "PBEsol": -2.07}, "η_in_HSE06": 0.0}, {"nucleus": "¹⁴N", "count": 6, "place_Å": "-2.63 -0.35 -1.50", "from_the_nearest_atom_with_the_most_spin_Å": 3.04, "neighbours": "3 Si at 1.71 to 1.74 Å", "spin_on_each_atom": {"HSE06": 0.017, "DD-PBE0": 0.017, "r²SCAN": 0.017, "PBEsol": 0.018}, "spin_in_its_sphere_in_HSE06": {"s": 0.002, "p": 0.008}, "isotropic_a_MHz": {"HSE06": 5.51, "DD-PBE0": 5.52, "r²SCAN": 5.72, "PBEsol": 5.59}, "core's_part_of_a_in_HSE06_MHz": -0.57, "axial_b_MHz": {"HSE06": 0.82, "DD-PBE0": 0.82, "r²SCAN": 0.86, "PBEsol": 0.84}, "principal_values_in_HSE06_MHz": [7.14, 4.73, 4.65], "axis_of_b_in_HSE06": "0.84 0.18 0.52", "quadrupole_coupling_eQVzz/h_MHz": {"HSE06": -2.2, "DD-PBE0": -2.2, "r²SCAN": -2.11, "PBEsol": -2.04}, "η_in_HSE06": 0.34}, {"nucleus": "²⁹Si", "count": 6, "place_Å": "2.50 3.30 1.48", "from_the_nearest_atom_with_the_most_spin_Å": 4.4, "neighbours": "4 N at 1.71 to 1.74 Å", "spin_on_each_atom": {"HSE06": 0.002, "DD-PBE0": 0.002, "r²SCAN": 0.002, "PBEsol": 0.002}, "spin_in_its_sphere_in_HSE06": {"p": 0.001}, "isotropic_a_MHz": {"HSE06": -4.14, "DD-PBE0": -4.13, "r²SCAN": -4.49, "PBEsol": -4.97}, "axial_b_MHz": {"HSE06": -0.48, "DD-PBE0": -0.48, "r²SCAN": -0.5, "PBEsol": -0.52}, "principal_values_in_HSE06_MHz": [-5.1, -3.73, -3.61], "axis_of_b_in_HSE06": "0.92 0.38 -0.12"}, {"nucleus": "²⁹Si", "count": 6, "place_Å": "0.21 1.75 -2.87", "from_the_nearest_atom_with_the_most_spin_Å": 3.37, "neighbours": "4 N at 1.74 to 1.76 Å", "spin_on_each_atom": {"HSE06": 0.002, "DD-PBE0": 0.002, "r²SCAN": 0.001, "PBEsol": 0.004}, "spin_in_its_sphere_in_HSE06": {"p": -0.001}, "isotropic_a_MHz": {"HSE06": 2.43, "DD-PBE0": 2.42, "r²SCAN": 2.05, "PBEsol": 2.5}, "axial_b_MHz": {"HSE06": -0.27, "DD-PBE0": -0.27, "r²SCAN": -0.3, "PBEsol": -0.29}, "principal_values_in_HSE06_MHz": [2.82, 2.57, 1.89], "axis_of_b_in_HSE06": "0.39 -0.26 0.88"}, {"nucleus": "²⁹Si", "count": 6, "place_Å": "3.66 0.50 1.47", "from_the_nearest_atom_with_the_most_spin_Å": 3.98, "neighbours": "4 N at 1.71 to 1.74 Å", "spin_on_each_atom": {"HSE06": 0.001, "DD-PBE0": 0.001, "r²SCAN": 0.001, "PBEsol": 0.001}, "isotropic_a_MHz": {"HSE06": -2.38, "DD-PBE0": -2.37, "r²SCAN": -2.43, "PBEsol": -2.89}, "axial_b_MHz": {"HSE06": -0.21, "DD-PBE0": -0.21, "r²SCAN": -0.21, "PBEsol": -0.21}, "principal_values_in_HSE06_MHz": [-2.79, -2.29, -2.04], "axis_of_b_in_HSE06": "0.71 0.29 0.64"}, {"nucleus": "¹⁴N", "count": 2, "place_Å": "0.00 0.00 -5.77", "from_the_nearest_atom_with_the_most_spin_Å": 5.77, "neighbours": "3 Si at 1.73 Å", "spin_on_each_atom": {"HSE06": 0.004, "DD-PBE0": 0.004, "r²SCAN": 0.005, "PBEsol": 0.005}, "spin_in_its_sphere_in_HSE06": {"p": 0.002}, "isotropic_a_MHz": {"HSE06": 0.56, "DD-PBE0": 0.56, "r²SCAN": 0.76, "PBEsol": 0.56}, "core's_part_of_a_in_HSE06_MHz": -0.18, "axial_b_MHz": {"HSE06": 0.23, "DD-PBE0": 0.23, "r²SCAN": 0.27, "PBEsol": 0.28}, "principal_values_in_HSE06_MHz": [1.02, 0.33, 0.33], "axis_of_b_in_HSE06": "0.00 0.00 1.00", "quadrupole_coupling_eQVzz/h_MHz": {"HSE06": -2.32, "DD-PBE0": -2.33, "r²SCAN": -2.29, "PBEsol": -2.14}, "η_in_HSE06": 0.0}], "agreement_between_methods": {"about": "Each is against HSE06. The overlap is 1 − Σ|s − s′|/Σ(|s| + |s′|) over all atoms, and is 1 where their spins are the same. The counts and the mean are over the shells above that have a principal value of 5 MHz or more in HSE06, and the mean is of the changes' sizes, in the principal value whose axis lies nearest to that of HSE06's largest. DD-PBE0 has nearly HSE06's share of exact exchange in this host, so their agreement is little test.", "DD-PBE0": {"overlap_of_the_atoms'_spins": 1.0, "shells_with_the_same_sign_of_a": "5 of 5", "same_strongest_shell": true, "mean_change_in_the_largest_principal_value_percent": 1}, "r²SCAN": {"overlap_of_the_atoms'_spins": 0.99, "shells_with_the_same_sign_of_a": "5 of 5", "same_strongest_shell": true, "mean_change_in_the_largest_principal_value_percent": 5}, "PBEsol": {"overlap_of_the_atoms'_spins": 0.95, "shells_with_the_same_sign_of_a": "5 of 5", "same_strongest_shell": true, "mean_change_in_the_largest_principal_value_percent": 14}}, "host_crystal": {"space_group": "P6_3/m", "primitive_cell_Å": ["0.0000 0.0000 -2.9061", "3.8027 -6.5865 0.0000", "-7.6055 0.0000 0.0000"], "supercell_matrix": [[0, 2, 1], [0, 1, -1], [-4, -1, 0]], "nearest_image_Å": 13.2}, "run_times": ["a rough start in PBEsol or PBEsol+U, an HSE06 relaxation, and the couplings in HSE06 and then in the three other methods, in VASP (168 atoms): 3,252 s on 16 vCPUs (Intel Xeon)."]}